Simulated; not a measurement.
{"film": "amorphous Ga–Zn oxide (Ga:Zn = 1:5)", "defect": "one added H", "method": "Plane-wave PAW DFT in VASP 6.6.1, with the potentials In_d, Ga_d_GW, Zn, O and H, at 450 eV, in a periodic amorphous cell of about 72 metal atoms, made self-consistent at the one k-point (¼, ¼, ¼). Each run begins with a rough one in PBEsol, which in a charged cell gives a BRMIX warning, as it starts from neutral atoms. Every run is a single point at a structure that r²SCAN relaxed in our DFT code, in a cell that a learned potential had quenched. A defect's structure is a minimum from a search about one site. It needn't be the lowest there, nor its charge the stable one. The cell has one defect for about 100 O, and a uniform background cancels any charge. Its O are matched to the perfect film's by the least movement, which also names any vacant site, and a distance from the defect is from the nearest of that site and its H. r²SCAN and LAK are meta-GGAs, and HSE06 is a screened hybrid. A quadrupole coupling, as NMR sees it, is C_Q = eQV_zz/h, where V_zz is the largest principal value in size of the electric field gradient at the nucleus, with the atoms at rest and no spin. η is that tensor's asymmetry, from 0 to 1, and near 1 the sign of C_Q means little. Q is 2.85783 for ²H, −25.58 for ¹⁷O, 772 for ¹¹⁵In, 107 for ⁷¹Ga and 122 for ⁶⁷Zn, in mb (Pyykkö, Mol. Phys. 116, 1328, 2018), the last good to 8%. The cores are frozen, so their polarisation is left out. The atoms described are any H, any hydroxyl's O, the nearest metal to any H on metal and, where electrons are trapped, the nearby metal or pair of metals whose spheres gain most s electrons in r²SCAN. Beside an H, those must also match the metals that hold the electrons in our DFT code. If that leaves no O or no metal, the most changed one is added, which is that within 4 Å whose 1s level the defect moves most, up or down. In, Ga and Zn count as bonded to O within 2.65, 2.35 and 2.5 Å, and to H within 2.45, 2.2 and 2.25, and H to O within 1.3.", "film's_making": "The film is modelled by 7 cubic, periodic and stoichiometric cells of 150 atoms, with no surface and no hydrogen of their own. A learned potential cooled each from a melt, at 30 K/ps from 1,900 to 700 K, at no pressure. Most compositions were cooled more slowly, but those like this one then tend to crystallise. 1 more of this film's cells was dropped for beginning to crystallise. r²SCAN relaxed the cells to zero pressure, though a cube keeps a shear stress of about 1 GPa, and aged them: it put a vacancy (neutral, and +2) or a proton at each O, or a hydride beside each metal atom, relaxed, undid that and relaxed again, and kept any form that was over 0.04 eV lower with no O–O or metal–metal bond. A wider search can still find lower ones. A sputtered or ALD film isn't made so, and its structure may differ.", "known_errors": "Against PySCF's r²SCAN with all electrons in 11 small molecules, the gradients at In, Ga and Zn were on average 10 to 12% too small with the usual potentials, and 2 to 4% with semicore ones, which free the next s and p shells. With either they were about 4% too small at O, and 3% too large at H. In four cells of amorphous InGaZnO₄, semicore potentials raised In's by 10%, Ga's by 9% and Zn's by 4%. No value here is corrected for that. In five defects' cells with the usual potentials, a cutoff of 600 eV or four k-points moved an element's in r²SCAN by under 1% on average. No larger cell was tried, and no second code has repeated a film.", "lab_check": "Against seven measured couplings of Zn, Ga and O in crystalline oxides and hydroxides, r²SCAN's median miss was 20%, which misses our bar of 15%, LAK's 20% and HSE06's 18%. r²SCAN's were 20 to 26% too small at three Ga, 43% at the one Zn, and up to 17% too large at three O. With semicore potentials, which we tried afterwards, its median miss was 18%. We found none at In or H, or in a film.", "series": "Quadrupole couplings: added H atoms in amorphous Ga–Zn oxide (Ga:Zn = 1:5)", "cell": {"name": "cell 4, site 96", "atoms_with_no_defect": "Ga12 Zn60 O78", "side_Å": 12.46, "film's_density_g/cm³": 5.27}, "charge": "+1", "hydrogen_is": "a hydroxyl", "atoms_within_4_Å_of_the_defect_or_described_below,_by_their_numbers_in_this_cell,_xyz_in_Å": "H 150: 0.00 0.00 0.00; O 128: 0.28 -0.95 -0.06; O 72: -0.56 1.76 -0.01; Zn 50: -2.21 0.74 -0.37; Zn 41: -1.22 -2.03 0.62; Zn 16: 0.70 -1.24 -2.03; Zn 40: 2.27 -0.85 0.66; O 88: -2.17 -0.43 1.25; Zn 47: 0.75 2.11 1.56; O 97: 2.55 -0.93 -1.33; O 73: -2.18 -0.19 -2.09; O 75: 2.21 0.90 1.87; O 96: 0.53 0.41 -3.20; Zn 71: -1.17 -0.12 3.07; Zn 54: -0.02 3.12 -1.20; O 86: -0.65 1.70 2.90; Zn 51: -1.89 2.53 1.58; O 129: 2.25 -1.90 2.37; O 101: -0.87 -2.89 2.37; Ga 9: -1.28 0.38 -3.61; Zn 20: 3.20 0.92 -1.93; O 109: -0.28 -2.82 -2.66", "nuclei": [{"nucleus": "²H of atom 150", "is": "a hydroxyl's H", "neighbours_(and_how_many_O_each_metal_has)": "nearest O at 0.987 and 1.84 Å; its O has Zn at 1.97 Å (4 O), Zn at 2.04 Å (4 O), Zn at 2.12 Å (5 O)", "C_Q_MHz": {"r²SCAN": 0.227, "LAK": 0.226, "HSE06": 0.227}, "η": {"r²SCAN": 0.05, "LAK": 0.05, "HSE06": 0.05}}, {"nucleus": "¹⁷O of atom 128", "is": "a hydroxyl's O", "neighbours_(and_how_many_O_each_metal_has)": "Zn at 1.97 Å (4 O), Zn at 2.04 Å (4 O), Zn at 2.12 Å (5 O); H at 0.987 Å", "from_the_defect_Å": 0.99, "in_the_perfect_film": "Zn at 1.90 Å (4 O), Zn at 1.96 Å (4 O), Zn at 1.97 Å (4 O), Zn at 2.03 Å (4 O)", "moved_from_there_Å": 0.24, "in_the_perfect_film_in_r²SCAN": {"C_Q_MHz": 2.34, "η": 0.38}, "C_Q_MHz": {"r²SCAN": -5.15, "LAK": -5.49, "HSE06": -5.21}, "η": {"r²SCAN": 0.21, "LAK": 0.2, "HSE06": 0.2}}, {"nucleus": "⁶⁷Zn of atom 50", "is": "the most changed metal within 4 Å", "neighbours": "O at 1.96, 1.97, 2.00 and 2.07 Å; nearest metal Zn at 2.67 Å", "from_the_defect_Å": 2.36, "in_the_perfect_film": "O at 1.90, 1.96, 2.00 and 2.03 Å; nearest metal Zn at 2.67 Å", "moved_from_there_Å": 1.03, "in_the_perfect_film_in_r²SCAN": {"C_Q_MHz": 17.8, "η": 0.53}, "C_Q_MHz": {"r²SCAN": -12.4, "LAK": -12.6, "HSE06": -13.0}, "η": {"r²SCAN": 0.85, "LAK": 0.86, "HSE06": 0.84}}], "other_atoms_within_4_Å": {"columns": "the atom (and its neighbours), its distance from the defect in Å, C_Q in MHz in the perfect film in r²SCAN, the same here in r²SCAN, LAK and HSE06, and η here in r²SCAN", "rows": ["O 72 (Zn4) 1.84 2.78 2.51 2.40 2.56 0.51", "Zn 41 (4 O) 2.45 -21.9 -18.7 -18.9 -19.6 0.52", "Zn 16 (4 O) 2.48 22.4 19.7 20.1 20.0 0.87", "Zn 40 (5 O, was 4 O) 2.51 -17.4 -20.0 -20.4 -20.8 0.73", "O 88 (Zn4) 2.54 1.85 -2.11 -2.05 -2.13 0.40", "Zn 47 (4 O) 2.73 23.8 24.9 25.5 25.2 0.22", "O 97 (Zn4) 3.03 -2.57 2.65 2.66 2.62 0.84", "O 73 (GaZn2) 3.03 4.79 -4.37 -4.14 -4.53 0.93", "O 75 (GaZn3) 3.03 -0.89 -1.09 -1.01 1.20 0.99", "O 96 (Ga2Zn) 3.27 4.44 4.59 4.26 4.80 0.73", "Zn 71 (4 O) 3.29 23.2 -24.6 -25.0 -25.3 0.92", "Zn 54 (4 O, was 3 O) 3.34 40.3 -35.2 -35.4 -37.3 0.90", "O 86 (Zn4) 3.43 -2.80 -2.68 -2.57 -2.77 0.79", "Zn 51 (4 O) 3.53 25.5 32.0 32.7 32.5 0.23", "O 129 (Zn4) 3.78 -2.26 2.25 -2.17 2.35 0.99", "O 101 (Zn4) 3.84 1.59 1.43 1.42 1.42 0.54", "Ga 9 (4 O) 3.85 -13.4 12.3 -12.3 -12.9 1.00", "Zn 20 (4 O) 3.85 8.0 -6.7 -6.8 -6.9 0.81", "O 109 (GaZn2) 3.88 5.66 5.78 5.30 6.01 0.25"]}, "run_times": ["r²SCAN ground state, with core levels and field gradients, in VASP, 2 runs (150 to 151 atoms): 424 to 489 s each on 16 vCPUs (AMD EPYC).", "LAK ground state, with core levels and field gradients, in VASP (151 atoms): 575 s on 16 vCPUs (AMD EPYC).", "HSE06 ground state, with core levels and field gradients, in VASP (151 atoms): 2,509 s on 16 vCPUs (AMD EPYC)."]}